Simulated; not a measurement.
{"formula": "Ge", "space_group": "Fd-3m", "property": "point defect", "of": {"defect": "N on Ge's site"}, "method": {"name": "HSE06 supercell at one k-point, with the atoms relaxed from where r²SCAN left them after a search in PBEsol, and corrected for its size, with r²SCAN's changes of energy in a larger supercell of 128 atoms", "program": "VASP 6.6.1, with our DFT code for the band gap and the permittivities, our DFT code for the step to the valence-band top, and pydefect 0.10.1 for the correction", "known_error": "Twenty donors' levels were 0.13 eV from measured ones on average, but the eight deeper than 0.1 eV were 0.3 off and the worst 1.2; those tests had no larger supercell and no relaxation in the hybrid. This method failed a later check on impurities in Ge, which was that check's only host with a gap under 1 eV. It missed 9 of 19 measured levels, and we allowed at most a fifth. With each missed one put at a band edge, it was off by 31% of the gap on average, and a guess of mid-gap by 24%. That leaves out 11 more, which it hadn't settled or hadn't been run for. Any check of this hybrid's levels against measurement, here or in the notes, used r²SCAN's step from the supercell's highest filled level to the valence-band top. None was repeated with the hybrid's own step, which is used here. That step is calculated in our DFT code, and is taken to be the same in VASP."}, "notes": ["Only the nearest neighbours are listed, so longer bonds may be left out."], "caution": "Some of these results are doubtful; see the notes after them.", "structure": {"origin_choice": 2, "cell": {"a": 5.673}, "sites": [["Ge", "8a", 0.125, 0.125, 0.125]], "relaxed_in": "r²SCAN", "starting_structure": "a measured one from the Crystallography Open Database"}, "values": {"host_band_gap_eV": 0.77, "stable_charges": [0, -1], "further_charges_may_be_stable": true, "transition_levels": [{"charges": "0/-1", "above_valence_band_eV": null, "below_conduction_band_eV": null}]}, "ground_state": {"method": "r²SCAN", "program": "our DFT code", "energy_above_hull_meV_per_atom": 0, "magnetic_order": "none"}, "notes_on_the_results": {"notes": ["Charges from +1 to −3 were calculated, in a supercell of 54 atoms whose images lie 12.0 Å apart. There, at one mean-value k-point, away from Γ, VASP relaxed 16 defect structures with PBEsol, and then, with r²SCAN, the best at each charge that the defect held. A relaxation stops, often at its first step in the second functional, once it is predicted to gain under 4 meV more in the first or 8 meV in the second, and that gain is counted. One that runs out of steps may have up to 50 meV left. The size correction (after Kumagai and Oba) uses a static permittivity of 17.5. Across a direct gap of only 0.37 eV that permittivity may be too large, and so the correction too small.", "VASP then relaxed the perfect cell and four of the defect's structures in HSE06, on the same lattice. The perfect cell's atoms hardly moved. The valence-band top is the perfect cell's highest level, moved by HSE06's own step from its k-point to the true top, and the gap of 0.8 eV is HSE06's by our DFT code. The step from the perfect cell's highest filled level to the valence-band top is 0.30 eV, by two HSE06 runs in our DFT code on r²SCAN's structures: the perfect supercell at its one k-point, and the crystal's own cell on a k-mesh. Having only one k-point shifts that level, usually downwards through the exact exchange, and counting the step from it cancels that error.", "A carrier that is widely spread in r²SCAN isn't shown to be localised in the hybrid. In so small a cell its exchange with itself and the size correction then make its level too deep, so that isn't settled. In our tests such acceptors came out 0.15 to 0.35 eV deeper than measured.", "With r²SCAN, VASP also relaxed the states that are stable or nearly so in a larger supercell, of 128 atoms whose images lie 16.0 Å apart, and corrected them likewise. That changed their energies by +0.08 eV at −1, +0.13 eV at −2 and +0.28 eV at −3. HSE06 wasn't run in that cell, and its energies at those charges are given the same changes.", "As the Fermi level rises through the gap, the defect's charge goes from 0 to −1. (0/−1) isn't settled, and came out 0.37 eV above the valence-band top and 0.39 eV below the conduction-band bottom. No positive state was found to be stable in the gap.", "Counting from the valence-band top, the study from r²SCAN's energies, in the same gap, has (0/−1) shallow, about 0.012 eV from the valence-band top by a hydrogen-like model. Not all of that study's levels are settled.", "At a charge of 0, with one unpaired electron and 44% of the atoms' spin on one N and two Ge, it has 4 Ge at 2.11 to 2.17 Å, where Ge had 4 Ge at 2.46 Å. At a charge of −1, it has 4 Ge at 2.10 to 2.17 Å, where Ge had 4 Ge at 2.46 Å.", "At a charge of −3 it can rearrange, but the best such structure that was found misses being stable by 0.50 eV where it comes nearest: it has 3 Ge at 1.89 to 2.04 Å, where Ge had 4 Ge at 2.46 Å, and lies 1.1 Å off the site, and one Ge atom has moved 1.0 Å towards the defect's site.", "The defect's own relaxation in HSE06 gained 0.16 eV at 0, 0.00 eV at −1, 0.02 eV at −2 and 0.01 eV at −3.", "The following capture's numbers are only for information, and aren't settled, since its level isn't. At a charge of 0 the defect can capture an electron from the conduction-band bottom, which frees 0.39 eV. The atoms then move, by 1.2 amu^½ Å in mass-weighted distance, and give 0.08 eV to phonons, so the emission peaks at 0.31 eV. They relax too little within the cell for the phonons' energy to be told from noise, but by a classical estimate the band is 0.15 eV wide at half its height at 300 K. As it came, that energy is 27 meV, for a Huang–Rhys factor of 3.0, which is only for information. The two states' parabolas cross 0.30 eV up, which is the classical barrier to capture without light. Any error in HSE06's gap passes into these energies.", "The study in r²SCAN has this doubt. By a count of its electrons it could be a donor, but no run at a positive charge gave a state that is counted. r²SCAN's valence band lies above HSE06's, and may cover a donor level. So any level near that band may be wrong, and a positive charge may be stable.", "The remaining notes are on the crystal's structure and ground state.", "In r²SCAN, a gap as narrow as this crystal's is often half the real one, or less."]}, "run_times": {"this_property": ["Our DFT code, r²SCAN single point (2 atoms, 6×6×6 k-mesh): 4 s on 4 vCPUs (Intel Xeon).", "Our DFT code, HSE06 single point with band energies (2 atoms, 7×7×7 k-mesh, bands at 3 k-points): 10 s on 16 vCPUs (AMD EPYC).", "Our DFT code, r²SCAN single point with band energies (2 atoms, 7×7×7 k-mesh, bands at 4 k-points): 5 s on 4 vCPUs (Intel Xeon).", "Our DFT code, r²SCAN DFPT Γ-point phonons, permittivity and Born charges with their ground state (2 atoms, 9×9×9 k-mesh, 9×9×9 k-mesh for the density and further k-points of its own for the field's response): 20 s on 4 vCPUs (Intel Xeon).", "pydefect, finite-size charge corrections, 25 runs: 2 to 3 s each on 4 vCPUs, summing to 54 s.", "Our DFT code, HSE06 single point of the perfect supercell for the step to the valence-band top (54 atoms, 1 k-point): 13 s on 16 vCPUs (Intel Xeon).", "Our DFT code, HSE06 single point with band edges for the step to the valence-band top (2 atoms, 576 k-points): 7 s on 16 vCPUs (Intel Xeon).", "Its runs, timed or not, include those on the perfect crystal, and the semilocal search for the defect's structures."]}}